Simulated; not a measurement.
{"formula": "La3BiO7", "space_group": "Cmcm", "property": "phonon spectrum", "method": {"name": "harmonic phonons by finite displacements in r²SCAN", "program": "The DFT code for the forces and phonopy 4.13 for the interpolation, with our own scripts for the force constants and sums", "known_error": "In our tests of r²SCAN on insulators without moments, the highest optical frequency at Γ, without any longitudinal shift, was typically 1.3% from the measured one (91 crystals) and the entropy at 298 K 1.2% (62), with nine in ten within about 6 and 4%, but one soft polar mode was 30% too low."}, "notes": ["The force constants are from frozen waves at 6 distinct wavevectors, on a superlattice that is at least 13 Å across.", "The LO–TO splitting is from Born charges and ε∞ found by perturbation theory with r²SCAN.", "The sums over the modes are given whether or not the crystal survives to each temperature, and leave out anharmonicity and thermal expansion.", "An instability between the calculated wavevectors could be missed, as could a weak one to a uniform strain.", "The Debye temperature is that of a Debye spectrum with the same mean frequency, and can lie far from the usual one, which rests on the sound waves.", "The dispersion's lines are in the reciprocal axes of the conventional cell, and run from Γ up to the wave that doubles the primitive cell. A point with * is interpolated, which is least sure for the lowest branches, and can make a real mode imaginary. At ζ = 0 the longitudinal modes have their shift for that direction.", "Wavevectors q are in the reciprocal axes of the conventional cell. After ≡ comes the shortest equivalent one.", "The vibrations are calculated without spin–orbit coupling, which can shift them with such heavy atoms.", "The remaining notes are on the crystal's structure and ground state.", "The gap in r²SCAN is typically 20 to 30% too narrow, by our tests."], "structure": {"cell": {"a": 7.856, "b": 11.203, "c": 7.996}, "sites": [["La", "4a", 0, 0, 0], ["La", "8g", 0.2358, 0.2642, 0.25], ["Bi", "4b", 0, 0.5, 0], ["O", "4c", 0, 0.1349, 0.25], ["O", "4c", 0, 0.4314, 0.25], ["O", "4c", 0, 0.8718, 0.25], ["O", "16h", 0.198, 0.3763, 0.5275]], "relaxed_in": "r²SCAN", "starting_structure": "a calculated one from the Alexandria database"}, "values": {"has_imaginary_modes": false, "highest_frequency_cm-1": 649, "optical_frequencies_at_gamma_cm-1": [64, 66, 84, 85, 85, 91, 111, 117, 118, 120, 123, 124, 127, 128, 136, 163, 164, 166, 170, 171, 178, 186, 186, 197, 208, 217, 237, 245, 250, 251, 257, 271, 274, 275, 279, 285, 293, 297, 308, 310, 311, 317, 324, 340, 373, 375, 379, 382, 405, 418, 427, 449, 476, 480, 491, 515, 527, 535, 555, 583, 585, 606, 649], "frequencies_at_zone_boundary_cm-1": {"q = (0, 0, 1/2)": [55, 55, 67, 67, 72, 72, 98, 98, 107, 107, 112, 112, 121, 121, 129, 129, 140, 140, 148, 148, 165, 165, 166, 166, 188, 188, 210, 210, 221, 221, 250, 250, 275, 275, 280, 280, 283, 283, 295, 295, 295, 295, 321, 321, 332, 332, 359, 359, 380, 380, 418, 418, 420, 420, 458, 458, 519, 519, 530, 530, 558, 558, 567, 567, 640, 640], "q = (1/2, 1/2, 0)": [59, 63, 63, 65, 80, 84, 92, 96, 103, 107, 108, 109, 110, 112, 118, 119, 131, 140, 151, 153, 163, 168, 172, 182, 185, 200, 219, 221, 235, 238, 240, 242, 248, 250, 259, 267, 284, 288, 291, 302, 305, 307, 314, 320, 328, 336, 345, 350, 364, 378, 420, 420, 429, 440, 472, 480, 482, 485, 502, 544, 546, 576, 585, 609, 610, 646], "q = (1, 0, 1/2) ≡ (0, 1, 1/2)": [68, 68, 82, 82, 88, 88, 91, 91, 93, 93, 106, 106, 114, 114, 127, 127, 129, 129, 159, 159, 169, 169, 171, 171, 197, 197, 216, 216, 222, 222, 239, 239, 264, 264, 278, 278, 279, 279, 287, 287, 306, 306, 328, 328, 328, 328, 346, 346, 351, 351, 422, 422, 424, 424, 466, 466, 497, 497, 532, 532, 553, 553, 582, 582, 639, 639], "q = (1, 0, 0) ≡ (0, 1, 0)": [68, 69, 75, 78, 81, 88, 88, 90, 91, 92, 93, 96, 100, 123, 123, 124, 130, 139, 147, 160, 161, 168, 172, 185, 188, 206, 210, 217, 221, 232, 244, 244, 255, 258, 274, 281, 289, 293, 294, 298, 300, 300, 303, 313, 323, 333, 342, 352, 354, 375, 413, 423, 432, 447, 455, 456, 485, 495, 501, 536, 546, 586, 595, 602, 614, 644], "q = (1/2, 1/2, 1/2)": [74, 74, 77, 77, 82, 82, 90, 90, 92, 92, 112, 112, 121, 121, 133, 133, 142, 142, 155, 155, 160, 160, 170, 170, 176, 176, 223, 223, 228, 228, 243, 243, 257, 257, 269, 269, 273, 273, 301, 301, 307, 307, 322, 322, 331, 331, 351, 351, 359, 359, 418, 418, 437, 437, 461, 461, 504, 504, 536, 536, 554, 554, 578, 578, 638, 638]}, "dispersion_cm-1": {"(ζ, 0, 0)": {"ζ = 0": [0, 0, 0, 66, 74, 84, 85, 85, 91, 111, 117, 118, 120, 123, 125, 127, 128, 163, 164, 165, 166, 170, 171, 178, 186, 186, 197, 208, 217, 238, 245, 251, 251, 257, 271, 274, 275, 285, 293, 295, 297, 310, 311, 317, 324, 340, 363, 373, 375, 382, 405, 418, 421, 427, 476, 480, 491, 498, 515, 527, 535, 583, 585, 605, 606, 649], "ζ = 1/2*": [53, 60, 78, 79, 80, 82, 84, 91, 94, 101, 104, 106, 110, 113, 122, 124, 130, 145, 155, 159, 161, 167, 172, 183, 185, 196, 215, 218, 221, 228, 242, 246, 250, 260, 267, 277, 282, 289, 291, 298, 302, 307, 308, 311, 330, 342, 352, 352, 363, 373, 411, 428, 429, 437, 470, 479, 485, 494, 497, 537, 545, 584, 590, 603, 610, 646], "ζ = 1": [68, 69, 75, 78, 81, 88, 88, 90, 91, 92, 93, 96, 100, 123, 123, 124, 130, 139, 147, 160, 161, 168, 172, 185, 188, 206, 210, 217, 221, 232, 244, 244, 255, 258, 274, 281, 289, 293, 294, 298, 300, 300, 303, 313, 323, 333, 342, 352, 354, 375, 413, 423, 432, 447, 455, 456, 485, 495, 501, 536, 546, 586, 595, 602, 614, 644]}, "(0, ζ, 0)": {"ζ = 0": [0, 0, 0, 64, 66, 84, 85, 86, 91, 111, 117, 118, 120, 123, 124, 127, 128, 136, 164, 165, 170, 171, 174, 178, 186, 188, 202, 208, 217, 237, 249, 251, 257, 271, 274, 275, 279, 285, 293, 297, 307, 308, 310, 311, 317, 324, 371, 373, 379, 382, 405, 405, 418, 449, 468, 476, 480, 491, 515, 527, 555, 583, 585, 606, 606, 649], "ζ = 1/2*": [42, 48, 66, 69, 81, 84, 86, 89, 99, 104, 105, 105, 108, 114, 123, 123, 124, 131, 144, 161, 169, 170, 177, 184, 192, 206, 207, 214, 228, 230, 242, 249, 254, 259, 276, 280, 287, 288, 292, 295, 300, 302, 306, 307, 325, 333, 356, 361, 370, 374, 411, 413, 425, 453, 459, 470, 483, 485, 510, 540, 541, 585, 596, 599, 612, 647], "ζ = 1": [68, 69, 75, 78, 81, 88, 88, 90, 91, 92, 93, 96, 100, 123, 123, 124, 130, 139, 147, 160, 161, 168, 172, 185, 188, 206, 210, 217, 221, 232, 244, 244, 255, 258, 274, 281, 289, 293, 294, 298, 300, 300, 303, 313, 323, 333, 342, 352, 354, 375, 413, 423, 432, 447, 455, 456, 485, 495, 501, 536, 546, 586, 595, 602, 614, 644]}, "(0, 0, ζ)": {"ζ = 0": [0, 0, 0, 64, 66, 84, 85, 88, 91, 111, 117, 118, 120, 123, 124, 127, 128, 136, 163, 164, 166, 170, 171, 178, 186, 189, 197, 208, 237, 245, 251, 251, 257, 259, 271, 275, 277, 279, 285, 297, 308, 310, 311, 317, 324, 340, 373, 375, 379, 382, 405, 418, 424, 427, 449, 476, 491, 515, 527, 531, 535, 555, 585, 606, 614, 649], "ζ = 1/4*": [30, 34, 60, 66, 67, 78, 89, 94, 95, 103, 116, 117, 118, 123, 123, 131, 134, 148, 149, 160, 164, 165, 169, 179, 181, 194, 194, 211, 231, 233, 248, 252, 269, 270, 271, 279, 280, 283, 285, 296, 302, 304, 315, 319, 324, 344, 361, 368, 379, 381, 408, 418, 422, 436, 440, 471, 504, 524, 526, 531, 538, 558, 580, 585, 628, 647], "ζ = 1/2": [55, 55, 67, 67, 72, 72, 98, 98, 107, 107, 112, 112, 121, 121, 129, 129, 140, 140, 148, 148, 165, 165, 166, 166, 188, 188, 210, 210, 221, 221, 250, 250, 275, 275, 280, 280, 283, 283, 295, 295, 295, 295, 321, 321, 332, 332, 359, 359, 380, 380, 418, 418, 420, 420, 458, 458, 519, 519, 530, 530, 558, 558, 567, 567, 640, 640]}}, "density_of_states": {"bin_width_cm-1": 40, "percent_of_modes": [0, 6, 14, 9, 9, 7, 9, 11, 7, 3, 5, 4, 4, 4, 4, 2, 1]}, "mean_frequency_cm-1": 277, "mean_frequency_by_element_cm-1": {"La": 133, "Bi": 159, "O": 356}, "debye_temperature_of_the_mean_frequency_K": 532, "widest_gap_cm-1": 23, "branch_groups": [{"branches": 50, "range_cm-1": [0, 382], "kinetic_energy_percent": {"O": 53, "La": 36, "Bi": 11}}, {"branches": 16, "range_cm-1": [405, 649], "kinetic_energy_percent": {"O": 97}}], "zero_point_energy_meV_per_atom": 51.6, "vibrational_free_energy_meV_per_atom": {"50 K": 51, "100 K": 49, "200 K": 36, "298 K": 15, "600 K": -89, "1000 K": -285}, "vibrational_entropy_J_per_K_mol_atoms": {"50 K": 2.1, "100 K": 7.1, "200 K": 17.0, "298 K": 24.7, "600 K": 40.5, "1000 K": 52.9}, "isochoric_heat_capacity_J_per_K_mol_atoms": {"50 K": 4.5, "100 K": 10.5, "200 K": 17.8, "298 K": 20.9, "600 K": 23.8, "1000 K": 24.5}, "isochoric_specific_heat_at_298_K_J_per_g_K": 0.312, "mean_on_site_force_constant_N_per_m": {"La": 180, "Bi": 451, "O": 139}, "rms_displacement_along_one_axis_at_298_K_Å": {"La": 0.072, "Bi": 0.058, "O": 0.094}, "rms_displacement_along_one_axis_at_0_K_Å": {"La": 0.033, "Bi": 0.026, "O": 0.061}, "rms_displacement_by_axis_at_298_K_Å": {"La": {"a": 0.077, "b": 0.07, "c": 0.069}, "Bi": {"a": 0.061, "b": 0.057, "c": 0.056}, "O": {"a": 0.101, "b": 0.092, "c": 0.087}}}, "ground_state": {"method": "r²SCAN", "program": "dft", "energy_above_hull_meV_per_atom": 0, "magnetic_order": "none"}, "notes_on_the_results": {"notes": ["The optical frequencies at Γ are without the shift of the longitudinal modes, which takes none above the highest.", "The zone's boundary is listed only where a wave doubles the cell. The softest mode there has 75% of its kinetic energy on La and 18% on Bi, and moves the atoms mostly along a. La moves furthest."]}, "run_times": {"this_property": ["r²SCAN single point (22 atoms, 64 k-points): 27 s on 4 vCPUs (AMD EPYC).", "r²SCAN single point, 92 runs: from 12 s (22 atoms, 64 k-points) to 38 s (44 atoms, 32 k-points) on 16 vCPUs (AMD EPYC), summing to 43 min.", "r²SCAN DFPT permittivity and Born charges with their ground state (22 atoms, 48 k-points, further k-points of its own for the field's response): 66 s on 4 vCPUs (Intel Xeon 6975P-C).", "phonopy, phonon spectrum and thermal properties from given force constants (22 atoms): 4 s on 4 vCPUs (AMD EPYC).", "phonopy, phonon density of states from given force constants (22 atoms): 2 s on 4 vCPUs (Intel Xeon).", "phonopy, phonon dispersion from given force constants (22 atoms): 2 s on 4 vCPUs (Intel Xeon).", "Together these used 12 vCPU-hours."]}}